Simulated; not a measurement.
{"formula": "IrPt2Cu", "space_group": "Cmmm", "property": "barrier to an atom's migration", "of": {"atom": "Pt", "mechanism": "vacancy", "path": "the easiest"}, "method": {"name": "a search for hops in the learned potential PET-MAD, which gave no path to be calculated in r²SCAN", "program": "UPET 0.3.1 and ASE 3.30", "known_error": "For vacancies in eight pure metals in our tests, plain r²SCAN missed measured barriers by 0.12 eV on average."}, "notes": ["Within one search, any second potential only recalculates the energies, with no atom moved, and its figures aren't given here.", "The values leave out spin–orbit coupling."], "structure": {"cell": {"a": 5.413, "b": 7.715, "c": 2.713}, "sites": [["Ir", "2a", 0, 0, 0], ["Pt", "4f", 0.25, 0.25, 0.5], ["Cu", "2b", 0.5, 0, 0]], "relaxed_in": "r²SCAN", "starting_structure": "a calculated one from the Alexandria database"}, "values": {"barrier_eV": null}, "ground_state": {"method": "r²SCAN", "program": "dft", "energy_above_hull_meV_per_atom": 40, "magnetic_order": "none"}, "notes_on_the_results": {"notes": ["No barrier is given, since in the learned potential PET-MAD an atom of Cu leaves its own site and fills the vacancy, which is then no longer one of Pt.", "The search ran in the learned potential PET-MAD, in a supercell of 48 atoms that repeats every 9.4 Å, with the crystal's lattice held. The vacancy and its saddles were then relaxed again in a cell of 288 atoms (16.3 Å), whose energies are given.", "The vacancy can rest in several forms. The lowest turned up only along one of the paths, and is on a single site (2 atoms of Cu have moved up to 2.7 Å). Another, which is 0.50 eV higher, is on a single site.", "Energies are counted from the vacancy's lowest form. The lowest hops are one of 2.71 Å along a, with its saddle at 1.71 eV; one of 2.71 Å along c, at 1.79 eV; one of 3.86 Å along b, at 4.25 eV; one of 4.71 Å along ⟨110⟩, at 5.16 eV; one of 5.44 Å along ⟨112⟩, at 5.33 eV in the smaller cell. A saddle that is given only for the smaller cell couldn't be followed into the larger. Of 9 candidate hops, 6 were followed to a saddle, and 1 of those proved to be several hops in a row. The search dropped 2 of the 9 beforehand, for lying over about 5 eV halfway or for sliding to another resting place.", "As the potential relaxes them, without DFT, the hops that it followed to a saddle cross the crystal along a at 1.71 eV, which fails a check and may be far off. That figure doesn't count as a value. Every barrier, place, length and energy here, but the perfect crystal's, comes from structures that the learned potential relaxed and DFT didn't."]}, "run_times": {"this_property": ["The learned potential PET-MAD, relaxations and nudged elastic bands for a vacancy's hops, then single points of the smaller cell in PET-OMat (47 atoms, at least 6 paths, minima and saddles relaxed again with 287 atoms): 80 min on 16 vCPUs (Intel Xeon)."]}}